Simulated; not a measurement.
{"conductor": "Ru (hcp)", "boundary": "Σ7 (0001) twist boundary", "disorientation_deg": 21.8, "guest": "B", "series": ["The resistance that guests add to the Σ7 (0001) twist boundary of Ru (hcp)", "The resistance that B adds to conductors' grain boundaries"], "method": "Landauer transmission at zero bias between two semi-infinite perfect crystals, from plane-wave PAW DFT in our DFT code, in r²SCAN, PBEsol and LAK (the meta-GGA of Lebeda, Aschebrock and Kümmel), all on one structure. The junction's potential comes from a slab of 162 atoms, with about 15 Å or more of each crystal, k-points that span 38 Å or more, a Gaussian smearing of 0.1 eV and no search for lower electronic states. Each crystal's potential comes from a bulk run of its own. The plane waves fade out smoothly around 450 eV in r²SCAN, 360 eV in PBEsol and 570 eV in LAK. The conductance per area, G, is averaged over the electrons' energies at 300 K, with the atoms at rest, and is summed over 627 inequivalent k-points in r²SCAN, which the program refined. With G₁ and G₂ the perfect crystals' ballistic conductances, the specific resistance is 1/G − (1/G₁ + 1/G₂)/2, a formula that takes the arriving electrons' directions to be randomised. 1 fΩ m² is 10⁻¹⁵ Ω m². Those sizes and methods are of the cell with 2.26 guests per nm². The clean boundary has the same cutoffs, in its own repeat.", "structure_found_by": "The clean boundary is flat, ordered and at 0 K. 5,149 trials on interatomic potentials, ranked by the learned potential PET-MAD, proposed its forms. r²SCAN relaxed the best in a periodic bicrystal, whose boundaries are about 13 Å apart, and this is the lowest that ended soundly, or the simplest that ties with it. It was then set between two perfect crystals at r²SCAN's lattice, which were held at the offset of that bicrystal's grains, and r²SCAN relaxed the 17 Å between them again, in a slab with about 7 Å or more of each. At 0.75 guests per nm², a learned potential proposed the guest's sites, r²SCAN relaxed 6 of them, and the lowest sound one was taken. Each denser cell starts from that site in a smaller repeat, with no new search, so it needn't be the lowest form at its coverage, and whether it would form wasn't calculated. Every cell was relaxed as a bicrystal with guests at one of its two boundaries, whose grains could part and slide, and then between perfect crystals as the clean one was. The guests are an ordered array, and not a random one. The dilute guest had no moment over 0.1 μB, so no cell has spin.", "tests": "On 15 ordered grain boundaries in 11 conductors, 25 Å of each crystal in the slab changed the resistance by at most 0.5%. Relaxing a region about 10 Å thicker around each of those boundaries changed its resistance by at most 2%. As a second code, SIESTA with TBtrans repeated 200 of our smaller ordered boundaries in PBEsol, on the same structures and by the same formula. Of those, 95 had a guest, and 183 were drawn at random. It gave no result on 2 more. Our DFT code's whole resistance differed from SIESTA's by a median 1.3%, and by at most 20%. In seven null tests, in which the guest was the host's own atom in a shaken supercell, the resistance came within 1.5% of the clean boundary's, and our margin for a real change is twice that. Without the refined run, what the guests add in the main method moved by a median 0.2% of the clean boundary's resistance, and by at most 3%, in 51 cells of 19 cases. A null test at copper's coherent twin was then 3.6% off, so without that run the margin is 7% at a boundary that reflects under a tenth.", "lab_check": "We found no usable measurement of what a known amount of an impurity adds to a boundary's resistance. On elemental metals' clean boundaries this method missed its lab check, as in earlier studies, since real polycrystals resisted up to several times as much.", "the_dilute_site": {"about": "In r²SCAN, PBEsol and RPBE, on r²SCAN's structures, scaled to each method's lattice, at a fixed length and at 0 K. A negative energy favours the boundary over the guest's lowest site in the bulk. In 20 tests, twice the area moved such an energy by about 0.04 eV on average (3 to 6% of the mean size), and by 0.2 eV at most. The lab check above isn't of these energies.", "sort": "an added atom", "distance_from_the_boundary's_plane_A": 0.0, "segregation_energy_eV": {"r²SCAN": -1.34, "PBEsol": -1.35, "RPBE": -1.22}}, "by_coverage": [{"guests_per_nm2": 0.75, "guests'_spacing_along_their_rows_and_between_those_A": [12.4, 10.8], "doubts": ["Some of these results are doubtful; see the notes after them."], "results": {"r²SCAN": {"specific_resistance_fOhm_m2": 0.608, "conductance_per_fOhm_m2": 0.832, "perfect_crystal's_ballistic_conductance_per_fOhm_m2": 1.69, "percent_of_channels_reflected": 50.6, "percent_that_must_reflect_for_want_of_a_channel_at_the_same_wavevector_of_this_cell": 2.0, "program's_estimate_of_the_k_sum's_error_in_the_conductance_percent": 0.8}, "PBEsol": {"specific_resistance_fOhm_m2": 0.608, "conductance_per_fOhm_m2": 0.83, "perfect_crystal's_ballistic_conductance_per_fOhm_m2": 1.68, "percent_of_channels_reflected": 50.5, "percent_that_must_reflect_for_want_of_a_channel_at_the_same_wavevector_of_this_cell": 2.0, "program's_estimate_of_the_k_sum's_error_in_the_conductance_percent": 0.8}, "LAK": {"specific_resistance_fOhm_m2": 0.613, "conductance_per_fOhm_m2": 0.831, "perfect_crystal's_ballistic_conductance_per_fOhm_m2": 1.69, "percent_of_channels_reflected": 50.9, "percent_that_must_reflect_for_want_of_a_channel_at_the_same_wavevector_of_this_cell": 2.5, "program's_estimate_of_the_k_sum's_error_in_the_conductance_percent": 0.8}}, "clean_boundary's_specific_resistance_fOhm_m2": {"r²SCAN": 0.627, "PBEsol": 0.625, "LAK": 0.633}, "added_resistance_fOhm_m2": {"r²SCAN": -0.019, "PBEsol": -0.017, "LAK": -0.02}, "added_as_percent_of_the_clean": {"r²SCAN": -3, "PBEsol": -3, "LAK": -3}, "agreement": "The change is within our margin of 3% in some of the methods.", "in_r²SCAN": {"guest's_neighbours_within_1.25_times_its_shortest_bonds_A": {"Ru": [2.07, 2.07, 2.07, 2.08, 2.08, 2.08]}, "widening_over_the_clean_boundary_A": 0.06, "grains'_slide_from_the_start_A": 0.55, "largest_change_in_a_distance_under_3.5_A_from_the_start_A": 0.61, "guest's_Bader_charge_e": -0.08}, "notes_on_the_results": {"doubts": ["From its start at the searched site the grains slid by 0.6 Å, and neighbours' distances changed by up to 0.6 Å. So the boundary has changed its form, and the added resistance includes that.", "In r²SCAN and PBEsol and LAK this cell or the clean one lacks the second, refined self-consistent run, so their difference is less sure."]}}, {"guests_per_nm2": 2.26, "guests'_spacing_along_their_rows_and_between_those_A": [7.2, 6.2], "doubts": ["Some of these results are doubtful; see the notes after them."], "results": {"r²SCAN": {"specific_resistance_fOhm_m2": 0.583, "conductance_per_fOhm_m2": 0.8504, "perfect_crystal's_ballistic_conductance_per_fOhm_m2": 1.69, "percent_of_channels_reflected": 49.6, "percent_that_must_reflect_for_want_of_a_channel_at_the_same_wavevector_of_this_cell": 4.0, "program's_estimate_of_the_k_sum's_error_in_the_conductance_percent": 0.6}, "PBEsol": {"specific_resistance_fOhm_m2": 0.58, "conductance_per_fOhm_m2": 0.8502, "perfect_crystal's_ballistic_conductance_per_fOhm_m2": 1.68, "percent_of_channels_reflected": 49.3, "percent_that_must_reflect_for_want_of_a_channel_at_the_same_wavevector_of_this_cell": 4.0, "program's_estimate_of_the_k_sum's_error_in_the_conductance_percent": 0.6}, "LAK": {"specific_resistance_fOhm_m2": 0.592, "conductance_per_fOhm_m2": 0.846, "perfect_crystal's_ballistic_conductance_per_fOhm_m2": 1.69, "percent_of_channels_reflected": 50.1, "percent_that_must_reflect_for_want_of_a_channel_at_the_same_wavevector_of_this_cell": 4.0, "program's_estimate_of_the_k_sum's_error_in_the_conductance_percent": 0.5}}, "clean_boundary's_specific_resistance_fOhm_m2": {"r²SCAN": 0.627, "PBEsol": 0.625, "LAK": 0.633}, "added_resistance_fOhm_m2": {"r²SCAN": -0.044, "PBEsol": -0.045, "LAK": -0.041}, "added_as_percent_of_the_clean": {"r²SCAN": -7, "PBEsol": -7, "LAK": -7}, "agreement": "All 3 methods with a value have it lower the resistance, by 7%.", "in_r²SCAN": {"guest's_neighbours_within_1.25_times_its_shortest_bonds_A": {"Ru": [2.08, 2.08, 2.08, 2.08, 2.08, 2.08]}, "widening_over_the_clean_boundary_A": 0.12, "grains'_slide_from_the_start_A": 0.61, "largest_change_in_a_distance_under_3.5_A_from_the_start_A": 0.66, "guest's_Bader_charge_e": -0.09}, "notes_on_the_results": {"doubts": ["From its start at the searched site the grains slid by 0.6 Å, and neighbours' distances changed by up to 0.7 Å. So the boundary has changed its form, and the added resistance includes that.", "In r²SCAN and PBEsol and LAK this cell or the clean one lacks the second, refined self-consistent run, so their difference is less sure."]}}], "the_boundary": {"about": "In r²SCAN, for the clean boundary in the periodic bicrystal. A bond joins atoms within 3.24 Å. An atom is disturbed if its neighbours lie, as a root mean square, over a tenth of the shortest bond from their places in either grain.", "lattice_constants_A": [2.704, 2.704, 4.262], "energy_J_m2": 1.159, "excess_volume_A3_per_A2": 0.14, "repeat's_area_A2": 44.3, "the_boundary's_plane_is": "no mirror or glide plane", "disturbed_atoms_per_nm2": 31.6, "net_bonds_missing_per_nm2": 6.8, "shortest_distances_A": {"bicrystal": {"Ru–Ru": 2.48}, "bulk": {"Ru–Ru": 2.64}}}, "structure_at_2.26_guests_per_nm2": {"guest's_place_among_the_atoms_between_counted_from_0": 28, "repeat_in_the_plane_A": [[6.1959, -3.5772, 0.0], [6.1959, 3.5772, 0.0]], "lower_crystal": {"fills_the_heights_below_A": 4.333, "vectors_A": [[2.6554, -0.511, 0.0], [-0.8851, 2.5551, 0.0], [0.0, 0.0, 4.2623]], "atoms_A": [["Ru", -2.542, 1.731, 5.398], ["Ru", -1.362, 0.709, 7.53]]}, "atoms_between_A": [["Ru", 3.653, -1.846, 5.405], ["Ru", 2.769, 0.71, 5.4], ["Ru", 8.078, -0.315, 5.4], ["Ru", 7.193, 2.242, 5.409], ["Ru", 6.308, -2.357, 5.405], ["Ru", 5.423, 0.198, 5.405], ["Ru", 10.732, -0.823, 5.4], ["Ru", 11.032, 0.711, 7.546], ["Ru", 8.372, 1.216, 7.545], ["Ru", 5.714, 1.733, 7.545], ["Ru", 6.598, -0.822, 7.546], ["Ru", 1.295, 0.2, 7.545], ["Ru", 3.946, -0.318, 7.546], ["Ru", 9.257, -1.335, 7.554], ["Ru", 2.795, 0.72, 9.652], ["Ru", 8.071, -0.345, 9.652], ["Ru", 10.707, -0.805, 9.651], ["Ru", 7.191, 2.242, 9.671], ["Ru", 5.413, 0.192, 9.679], ["Ru", 6.306, -2.348, 9.681], ["Ru", 3.659, -1.851, 9.679], ["Ru", 5.627, 1.725, 11.708], ["Ru", 8.419, 1.146, 11.708], ["Ru", 1.329, 0.274, 11.711], ["Ru", 11.044, 0.771, 11.821], ["Ru", 3.991, -0.362, 11.819], ["Ru", 6.535, -0.841, 11.821], ["Ru", 9.255, -1.337, 11.846], ["B", 7.189, 2.236, 12.978], ["Ru", 5.121, -1.343, 14.118], ["Ru", 3.331, 0.763, 14.139], ["Ru", 7.84, -0.849, 14.141], ["Ru", 10.387, -0.368, 14.14], ["Ru", 5.961, 1.139, 14.251], ["Ru", 8.747, 1.718, 14.253], ["Ru", 0.654, 0.265, 14.253], ["Ru", 8.964, 0.182, 16.281], ["Ru", 4.522, 1.717, 16.28], ["Ru", 8.072, -2.358, 16.281], ["Ru", 7.185, 2.232, 16.291], ["Ru", 5.386, -2.865, 16.312], ["Ru", 3.671, -0.815, 16.311], ["Ru", 6.304, -0.354, 16.311], ["Ru", 5.12, -1.346, 18.415], ["Ru", 7.78, -0.833, 18.419], ["Ru", 6.007, 1.204, 18.423], ["Ru", 3.346, 0.701, 18.419], ["Ru", 0.69, 0.188, 18.423], ["Ru", 8.664, 1.724, 18.423], ["Ru", 10.431, -0.329, 18.419], ["Ru", 8.957, 0.185, 20.555], ["Ru", 7.186, 2.23, 20.552], ["Ru", 5.414, -2.88, 20.561], ["Ru", 3.647, -0.836, 20.56], ["Ru", 8.071, -2.369, 20.555], ["Ru", 6.301, -0.327, 20.56], ["Ru", 4.529, 1.718, 20.555]], "upper_crystal": {"fills_the_heights_above_A": 21.623, "vectors_A": [[2.6554, 0.511, 0.0], [-1.7702, 2.0441, 0.0], [0.0, 0.0, 4.2623]], "atoms_A": [["Ru", 2.761, 3.761, 16.295], ["Ru", 4.236, 3.25, 18.426]]}}, "run_times": ["r²SCAN relaxation between two leads, in our DFT code (105 atoms): 12 s on one H200.", "r²SCAN relaxation of a bicrystal and its third vector, in our DFT code, 2 runs (85 to 253 atoms): 18 to 42 s each on one H100.", "r²SCAN relaxation of a bicrystal and its third vector, in our DFT code, 2 runs (84 to 252 atoms): 40 to 160 s each on 32 vCPUs (AMD EPYC 9755).", "r²SCAN relaxation between two leads, in our DFT code, 2 runs (106 to 316 atoms): 19 to 47 s each on one H100.", "r²SCAN transmission in our DFT code, 3 runs (161 to 484 atoms): 102 to 1,296 s each on one H100.", "PBEsol transmission in our DFT code, 2 runs (162 to 484 atoms): 221 to 885 s each on one H100.", "LAK transmission in our DFT code, 3 runs (161 to 484 atoms): 118 to 3,702 s each on one H100.", "PBEsol transmission in our DFT code (161 atoms): 869 s on 32 vCPUs (AMD EPYC)."]}